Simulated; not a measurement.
{"formula": "CsGd(SO4)2", "space_group": "R32", "property": "effective masses", "method": {"name": "r²SCAN without spin–orbit coupling or phonons, as the bare bands' conductivity masses, averaged over each edge's carriers at 300 K", "program": "The DFT code and BoltzTraP2 26.3.1"}, "notes": ["A carrier's mass is the harmonic mean over directions.", "The distance to the next band is the least at one k-point, among the states within 0.1 eV of the edge.", "A density-of-states mass is that of one band with both spins which would hold as many carriers.", "Spin–orbit coupling on its heavy atoms can change the masses markedly.", "The moments are held in their order, which a real crystal may have lost at 300 K. Another order, even of nearly the same energy, can halve or double a heavy mass.", "Values are capped at 50 mₑ. A heavier mass is only rough, and the interpolation's noise can make it far too light.", "Coordinates of k are in the reciprocal axes of the conventional cell.", "The remaining notes are on the crystal's structure and ground state.", "The gap in r²SCAN is typically 20 to 30% too narrow, by our tests.", "r²SCAN can choose the wrong magnetic order, or give one to a crystal that really has none."], "caution": "Some of these results are doubtful; see the notes after them.", "values": {"electron_mass_mₑ": "over 50", "electron_masses_by_direction_mₑ": {"in the ab plane": "over 50", "along c": "over 50"}, "electron_density_of_states_mass_mₑ": 28, "effective_density_of_conduction_states_at_300_K_per_cm3": 3.8e+21, "conduction_bottom_at": "Γ", "distance_to_the_next_conduction_band_of_its_spin_eV": 0.0, "distance_to_the_conduction_bottom_of_the_other_spin_eV": 1.65, "hole_mass_mₑ": 15, "hole_masses_by_direction_mₑ": {"in the ab plane": 25, "along c": 8.8}, "hole_density_of_states_mass_mₑ": 17, "effective_density_of_valence_states_at_300_K_per_cm3": 1.8e+21, "valence_top_at": "near k = (0, 0, 0.8)", "distance_to_the_next_valence_band_of_its_spin_eV": 0.0, "distance_to_the_valence_top_of_the_other_spin_eV": 0.0}, "structure": {"cell": {"a": 5.151, "c": 26.817}, "sites": [["Cs", "3a", 0, 0, 0], ["Gd", "3b", 0, 0, 0.5], ["S", "6c", 0, 0, 0.2397], ["O", "6c", 0, 0, 0.2938], ["O", "18f", 0.0492, 0.6374, 0.8868]], "relaxed_in": "r²SCAN", "starting_structure": "a calculated one, made by putting other elements into a structure from the Materials Project or the Crystallography Open Database and relaxing it with the learned potential PET-OMat"}, "ground_state": {"method": "r²SCAN", "program": "dft", "energy_above_hull_meV_per_atom": 12, "magnetic_order": "ferromagnetic", "kind_of_order_is_decided_in_this_method": false}, "notes_on_the_results": {"notes": ["The conduction band comes within 0.02 eV of its bottom at a point near k = (0, 0, 0.8) too.", "Electrons, whose edge lies at Γ: 190 mₑ in the ab plane and over 25000 along c, with a harmonic mean of 280. Their band comes within 0.02 eV of that edge at a point near k = (0, 0, 0.8), where the gap counts as direct. Their density-of-states mass, that of one band with both spins which would hold as many carriers as all their valleys do, is 28.4 mₑ. At the edge's own wavevector, the next band of its spin lies 0.02 eV higher. Among the states within 0.1 eV of the edge, that vertical distance falls to zero. The other spin's edge lies about 1.65 eV higher.", "HSE06 puts a band edge in another valley, so the masses may differ from these.", "The conduction bottom is probably gadolinium's empty 4f level, as it chiefly was in 161 of the 162 similar crystals with such heavy electrons whose edges we analysed. The electrons' masses then depend strongly on where that level falls, and in one repeat a second code's was nearly three times as heavy.", "A check of the slopes at some points suggests that the interpolation makes the electrons about 8% too heavy.", "The remaining notes are on the crystal's structure and ground state.", "The crystal lies 12 meV per atom above another structure of this formula, one built by analogy with a form of CsYS₂O₈, in space group P-3.", "The magnetic order is undecided, since the lowest states are too close to rank with confidence."], "on_the_method": {"known_error": "We have no test on magnets or on bands as narrow as its electrons' and holes', whose masses depend strongly on the functional, and whose real carriers often hop as small polarons."}}, "run_times": {"this_property": ["r²SCAN single point with band energies, 5 runs (12 atoms, 196 k-points, spin-polarised): from 30 s (bands at 35 k-points) to 77 s (bands at 320 k-points) on 16 vCPUs (Intel Xeon), summing to 4.4 min.", "r²SCAN single point with band energies, 2 runs (12 atoms, 196 k-points, spin-polarised): 39 s (bands at 13 k-points) and 41 s (bands at 2 k-points) on 4 vCPUs (Intel Xeon).", "BoltzTraP2, band interpolation and Boltzmann transport (12 atoms, 17 bands, 270 irreducible k-points): 18 s on 4 vCPUs (AMD EPYC).", "Together these used 76 vCPU-minutes."]}}